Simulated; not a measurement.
{"material": "amorphous Zr₅₀Ni₂₄B₁₉Ir₇", "family": "amorphous metals", "design": {"base": "Zr", "second": "Ir", "second_percent": 7, "third": "B", "third_percent": 19, "fourth": "Ni", "fourth_percent": 24}, "nominal_atomic_percent": {"B": 19.0, "Ir": 7.0, "Ni": 24.0, "Zr": 50.0}, "method": "One cell of this glass, which learned potentials quenched from the melt and DFT then relaxed. One cell's values scatter about the glass's. So fast a quench leaves more disorder than a real glass has, and the composition may really crystallise or unmix. VASP then calculated the cells in r²SCAN at one k-point, without spin. A cell counts as relaxed if no force is over 0.15 eV/Å. For the moduli, our DFT code relaxed the atoms of this cell further, to a tolerance of 0.01 eV/Å, in r²SCAN at one k-point, at VASP's volume and with spin treated as in VASP. Atoms moved by up to 0.80 Å, so the moduli are of a slightly different structure from the other values'. Our DFT code then relaxed the atoms again under each of six strains, at ±1%. A cell gives no moduli if an atom then moves by over 0.15 Å. One k-point is coarse for a metal, so a finer mesh could move the moduli either way. The moduli are Voigt's averages, an upper bound. Neighbours are counted within the mean of their solid-angle shells (but within 0.4 Å of the sum of their covalent radii for a pair of B or P with B, Si, P or Ge), and their means are over the atoms. The mean bond length averages each kind of bond's median. The formation energy is from the elements' crystals and molecules, whose runs had their own cutoff and k-meshes, with no correction.", "check_against_measurements": {"summary": "Against measurements on amorphous metals, this method's mean error, and its root-mean-square error in a change, were: density 3% high and 9% (31 cases); Young's modulus 9% low and 17% (58 cases, and 2 with no value). Over amorphous materials of all sorts, they were 1% high and 2% for 50 bond lengths, and 1% high and 13% for 53 coordination numbers. No formation energy or thermal conductivity was compared. Magnetisations were compared almost only for alloys rich in Fe, Co and Ni. The spins start parallel, so a dilute alloy can keep a moment here and really be no ferromagnet, as Co₄₅Y₅₅ did, with 0.12 T. Moduli for which DFT relaxed the atoms under strain, as here, weren't compared with measurements. In those that were, a learned potential proposed how the atoms shift, which relaxes them less fully, and so gives stiffer values. So this record's method is probably further below measured moduli, on average, than that comparison shows.", "properties": {"density": {"bar": "missed, with an error in a change of 9%, against a bar of 5.5% and 80% for predicting no change", "least_change_taken_as_resolved": "10%"}, "Young's modulus": {"bar": "unchecked", "least_change_taken_as_resolved": "22%"}}}, "atoms_in_the_cell": {"B": 19, "Ir": 7, "Ni": 24, "Zr": 50}, "density_g_per_cm3": 7.754, "youngs_modulus_gpa": 104.577, "mean_coordination": 11.44, "mean_bond_length_angstrom": 2.819, "formation_energy_ev_per_atom": -0.402, "bulk_modulus_gpa": 138.081, "shear_modulus_gpa": 38.062, "failures": [], "structure_from_the_learned_potential": {"cubic_cell_side_angstrom": 11.739, "positions_angstrom": {"B": [[8.565, 7.459, 6.246], [5.827, 9.687, 1.699], [5.071, 6.32, 3.872], [9.657, 1.488, 10.284], [5.493, 0.097, 5.199], [9.605, 6.489, 0.974], [10.021, 2.831, 2.987], [7.137, 10.649, 2.342], [7.828, 1.647, 7.355], [4.534, 9.435, 2.783], [0.942, 10.265, 8.14], [10.797, 6.141, 9.434], [7.457, 3.139, 8.045], [8.468, 1.346, 11.512], [4.385, 11.141, 9.413], [1.443, 6.447, 2.543], [1.367, 3.919, 11.669], [9.039, 6.391, 2.536], [10.525, 3.611, 6.634]], "Ir": [[0.544, 2.348, 7.057], [1.053, 0.276, 0.649], [4.719, 7.511, 6.087], [0.556, 6.065, 4.428], [9.65, 2.327, 8.165], [8.182, 9.187, 10.166], [9.226, 10.275, 2.846]], "Ni": [[2.103, 0.36, 3.338], [7.006, 6.134, 2.898], [7.262, 11.492, 4.304], [1.587, 2.115, 10.744], [1.012, 9.858, 3.846], [10.04, 5.245, 11.124], [4.956, 6.325, 10.567], [1.106, 8.127, 8.728], [4.578, 4.896, 5.756], [8.637, 7.523, 4.142], [11.061, 9.899, 9.574], [11.688, 9.776, 1.412], [4.595, 0.148, 7.036], [5.786, 9.938, 6.241], [6.02, 4.929, 0.447], [7.842, 3.206, 3.881], [10.79, 10.573, 7.286], [6.152, 10.523, 8.696], [10.427, 7.257, 5.789], [2.505, 6.206, 6.108], [8.326, 3.545, 6.272], [3.072, 7.799, 11.079], [1.328, 7.698, 1.072], [7.091, 0.054, 6.674]], "Zr": [[11.621, 0.643, 9.312], [11.577, 4.977, 1.708], [3.02, 7.719, 3.83], [6.072, 2.514, 5.849], [9.779, 4.944, 4.518], [9.958, 11.105, 0.012], [6.757, 8.048, 7.779], [9.021, 5.304, 7.981], [3.5, 9.527, 7.775], [3.307, 1.726, 5.026], [2.623, 0.822, 8.387], [3.482, 6.651, 8.447], [5.919, 4.853, 8.45], [5.231, 8.955, 10.594], [3.691, 0.635, 11.332], [3.535, 10.36, 4.782], [6.909, 5.756, 5.446], [9.956, 8.18, 8.201], [8.458, 4.318, 1.537], [5.451, 3.942, 2.993], [11.003, 7.949, 3.019], [2.897, 3.746, 7.349], [6.336, 8.775, 4.09], [11.296, 0.274, 2.903], [5.877, 2.44, 0.394], [8.282, 1.152, 2.213], [1.233, 6.144, 10.484], [9.468, 1.438, 5.358], [8.688, 11.414, 8.736], [10.769, 7.986, 11.348], [2.8, 4.75, 3.928], [11.528, 3.734, 9.534], [7.707, 6.575, 10.752], [0.842, 8.563, 6.138], [8.161, 3.396, 10.337], [0.755, 11.71, 5.877], [5.124, 0.237, 2.692], [6.731, 11.3, 11.581], [9.093, 9.837, 5.547], [10.879, 2.329, 0.515], [3.59, 3.768, 10.368], [2.378, 2.442, 1.758], [5.709, 1.545, 8.958], [0.266, 5.616, 7.194], [8.046, 8.445, 1.347], [3.066, 5.405, 0.984], [2.629, 9.967, 1.612], [0.364, 2.98, 4.422], [1.744, 9.983, 10.48], [5.118, 7.351, 1.543]]}}, "structure_relaxed_by_dft": {"cubic_cell_side_angstrom": 11.722, "positions_angstrom": {"B": [[8.514, 7.575, 6.212], [5.838, 9.62, 1.706], [5.07, 6.305, 3.947], [9.484, 1.415, 10.333], [5.492, 0.068, 5.154], [9.599, 6.451, 0.981], [10.063, 2.904, 2.978], [7.153, 10.626, 2.344], [7.814, 1.667, 7.267], [4.498, 9.386, 2.769], [0.926, 10.189, 8.198], [10.887, 6.269, 9.342], [7.436, 3.168, 7.994], [8.502, 1.534, 0.028], [4.409, 11.195, 9.151], [1.503, 6.377, 2.569], [1.336, 3.896, 11.714], [9.064, 6.414, 2.542], [10.469, 3.643, 6.741]], "Ir": [[0.472, 2.319, 7.131], [1.096, 0.286, 0.548], [4.774, 7.444, 6.08], [0.574, 6.023, 4.486], [9.532, 2.336, 8.272], [8.233, 9.211, 10.219], [9.284, 10.264, 2.759]], "Ni": [[2.089, 0.338, 3.291], [7.039, 6.149, 2.922], [7.286, 11.376, 4.294], [1.574, 2.196, 10.619], [0.924, 9.901, 3.825], [9.999, 5.285, 11.052], [5.091, 6.424, 10.481], [0.791, 7.983, 8.8], [4.624, 4.841, 5.735], [8.64, 7.543, 4.134], [10.956, 9.913, 9.586], [11.697, 9.767, 1.339], [4.616, 0.096, 7.02], [5.743, 9.908, 6.259], [5.983, 4.885, 0.374], [7.88, 3.334, 3.875], [10.858, 10.594, 7.277], [6.206, 10.516, 8.748], [10.397, 7.214, 5.766], [2.532, 6.275, 6.13], [8.392, 3.564, 6.284], [3.144, 7.722, 11.14], [1.332, 7.633, 1.069], [7.09, 0.033, 6.615]], "Zr": [[11.567, 0.667, 9.449], [11.564, 4.938, 1.742], [3.016, 7.732, 3.825], [6.147, 2.483, 5.737], [9.796, 4.95, 4.488], [9.909, 11.123, 0.081], [6.703, 8.058, 7.838], [9.005, 5.354, 8.008], [3.492, 9.395, 7.798], [3.35, 1.657, 5.002], [2.484, 0.584, 8.219], [3.468, 6.585, 8.484], [5.872, 4.83, 8.393], [5.263, 9.031, 10.727], [3.647, 0.549, 11.158], [3.498, 10.333, 4.797], [6.952, 5.781, 5.48], [9.893, 8.213, 8.137], [8.455, 4.321, 1.466], [5.519, 3.992, 2.963], [11.067, 7.91, 3.005], [2.869, 3.686, 7.296], [6.332, 8.772, 4.107], [11.279, 0.406, 2.788], [5.686, 2.415, 0.421], [8.191, 1.239, 2.362], [1.243, 6.096, 10.577], [9.534, 1.422, 5.458], [8.717, 11.353, 8.588], [10.7, 7.979, 11.331], [2.844, 4.781, 3.932], [11.437, 3.803, 9.518], [7.706, 6.594, 10.661], [0.822, 8.546, 6.134], [8.009, 3.381, 10.347], [0.672, 0.018, 5.719], [5.097, 0.147, 2.678], [6.869, 11.44, 11.574], [9.248, 9.824, 5.43], [10.846, 2.383, 0.485], [3.622, 3.792, 10.288], [2.385, 2.368, 1.712], [5.711, 1.55, 8.859], [0.272, 5.589, 7.197], [7.999, 8.403, 1.37], [3.04, 5.281, 0.997], [2.594, 9.929, 1.588], [0.401, 2.987, 4.496], [1.674, 9.765, 10.482], [5.065, 7.275, 1.594]]}}, "run_times": ["tight r²SCAN relaxation in our DFT code, 6 runs (100 atoms): 32 to 142 s each on 16 vCPUs (AMD EPYC).", "r²SCAN relaxations in our DFT code at a strain of each sign, 24 runs (100 atoms): 84 to 256 s each on 16 vCPUs (AMD EPYC, Intel Xeon)."]}